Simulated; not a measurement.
{"formula": "Cs2Na2NpSe4", "space_group": "C2/m", "property": "effective masses", "method": {"name": "r²SCAN+rVV10 without spin–orbit coupling or phonons, as the bare bands' conductivity masses, averaged over each edge's carriers at 300 K", "program": "The DFT code and BoltzTraP2 26.3.1", "known_error": "We have no test on magnets or on bands as narrow as its electrons', whose masses depend strongly on the functional, and whose real carriers often hop as small polarons."}, "notes": ["A carrier's mass is the harmonic mean over directions.", "The distance to the next band is the least at one k-point, among the states within 0.1 eV of the edge.", "A density-of-states mass is that of one band with both spins which would hold as many carriers.", "The moments are held in their order, which a real crystal may have lost at 300 K. Another order, even of nearly the same energy, can halve or double a heavy mass.", "Values are capped at 50 mₑ. A heavier mass is only rough, and the interpolation's noise can make it far too light.", "In reality an actinide's 5f bands are much changed by spin–orbit coupling and by correlation, which are left out, so the figures for any edge that is made of them are only a rough guide.", "Coordinates of k are in the reciprocal axes of the conventional cell.", "The remaining notes are on the crystal's structure and ground state.", "A partly filled 5f shell has several states in r²SCAN, and a calculation can end in one that is up to 0.1 eV per atom above the lowest, with another gap and another ranking of the magnetic orders.", "The ground state's moments on neptunium are the spins alone, without the orbital moments that spin–orbit coupling brings. The real moments on neptunium, and their order, may be quite different, or they may vanish.", "r²SCAN puts the filled 5f levels of neptunium too high and the empty ones too low, so the real gap may be much wider than r²SCAN's.", "With spin–orbit coupling a gap in r²SCAN+rVV10 is usually too narrow, so it needn't be nearer the real one than the gap without.", "r²SCAN+rVV10 can choose the wrong magnetic order, or give one to a crystal that really has none."], "caution": "Some of these results are doubtful; see the notes after them.", "structure": {"cell": {"a": 16.584, "b": 4.427, "c": 8.285, "beta": 110.33}, "sites": [["Cs", "4i", 0.1358, 0, 0.5606], ["Na", "4i", 0.3198, 0, 0.0288], ["Np", "2a", 0, 0, 0], ["Se", "4i", 0.1821, 0, 0.1689], ["Se", "4i", 0.4914, 0, 0.2235]], "relaxed_in": "r²SCAN+rVV10", "starting_structure": "a calculated one from the Alexandria database"}, "values": {"electron_mass_mₑ": 11, "electron_masses_by_direction_mₑ": {"along b": 4.1, "at 30° from [101]": 48, "at 9° from [10−1]": "over 50"}, "electron_density_of_states_mass_mₑ": 13, "effective_density_of_conduction_states_at_300_K_per_cm3": 1.2e+21, "conduction_bottom_at": "near k = (0, 0.33, 0)", "distance_to_the_next_conduction_band_of_its_spin_eV": 0.0, "distance_to_the_conduction_bottom_of_the_other_spin_eV": 1.1, "hole_mass_mₑ": 2.0, "hole_masses_by_direction_mₑ": {"at 10° from a": 0.94, "at 10° from the normal to the ab plane": 3.7, "along b": 5.6}, "hole_density_of_states_mass_mₑ": 2.1, "effective_density_of_valence_states_at_300_K_per_cm3": 7.7e+19, "valence_top_at": "near k = (0, 0.17, 0)", "distance_to_the_next_valence_band_of_its_spin_eV": 0.32, "distance_to_the_valence_top_of_the_other_spin_eV": 0.44}, "ground_state": {"method": "r²SCAN+rVV10", "program": "dft", "energy_above_hull_meV_per_atom": 54, "magnetic_order": "ferromagnetic", "kind_of_order_is_decided_in_this_method": false}, "notes_on_the_results": {"notes": ["Electrons, whose edge lies at a point near k = (0, 0.33, 0): 4.06 mₑ along b, 47.8 at 30° from [101] and 130 at 9° from [10−1], with a harmonic mean of 10.9. Their density-of-states mass, that of one band with both spins which would hold as many carriers as all their valleys do, is 13.0 mₑ. At the edge's own wavevector, the next band of its spin lies 0.11 eV higher. Among the states within 0.1 eV of the edge, that vertical distance falls to zero. The other spin's edge lies about 1.10 eV higher.", "HSE06 puts the conduction bottom near k = (0.22, 0.49, 0.01), so the electrons' masses may differ from these.", "HSE06 puts the valence top at zone-boundary point k = (1, 0, −0.5), so the holes' masses may differ from these.", "The gap of these bands, 0.76 eV, is well under HSE06's, 2.01, so their edges may be other states than the real ones, or have other shapes.", "The remaining notes are on the crystal's structure and ground state.", "The magnetic order is undecided, since the lowest states are too close to rank with confidence.", "The gap depends on the order: in r²SCAN+rVV10 and on the same k-points, another state, with opposed spins and no net moment, has a gap that is 0.05 eV wider."]}, "run_times": {"this_property": ["r²SCAN+rVV10 single point with band energies, 6 runs (9 atoms, 160 k-points, spin-polarised): from 36 s (bands at 58 k-points) to 2.2 min (bands at 299 k-points) on 16 vCPUs, summing to 9.0 min.", "BoltzTraP2, band interpolation and Boltzmann transport (9 atoms, 7 bands, 586 irreducible k-points): 7 s on 4 vCPUs (AMD EPYC).", "Together these used 2.4 vCPU-hours."]}}